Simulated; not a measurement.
{"formula": "LiGdPdSn", "space_group": "F-43m", "property": "band gap", "method": {"name": "HSE06, without phonons or spin–orbit coupling, but for the values that name the coupling", "program": "dft", "known_error": "In our tests on nine compounds of Pd, Pt or Ir without moments, none an oxide, fluoride or chloride, HSE06 missed the measured gap by 0.3 eV on average, either way."}, "notes": ["Whether the gap is direct is judged in the zone of the magnetic cell, which is twice as large as the crystal's primitive cell and folds its bands.", "That is with the moments along c, and is only an estimate, since a magnet's band edges may be other states in the two methods.", "The remaining notes are on the crystal's structure and ground state.", "r²SCAN can choose the wrong magnetic order, or give one to a crystal that really has none."], "values": {"band_gap_eV": 0.45, "gap_type": "indirect", "least_direct_gap_eV": 1.07, "band_gap_with_spin_orbit_eV": 0.44}, "structure": {"cell": {"a": 6.755}, "sites": [["Li", "4a", 0, 0, 0], ["Gd", "4c", 0.25, 0.25, 0.25], ["Pd", "4b", 0.5, 0.5, 0.5], ["Sn", "4d", 0.75, 0.75, 0.75]], "relaxed_in": "r²SCAN", "starting_structure": "a calculated one from the Open Quantum Materials Database"}, "ground_state": {"method": "r²SCAN", "program": "dft", "energy_above_hull_meV_per_atom": 0, "band_gap_eV": 0.36, "band_gap_with_spin_orbit_eV": 0.36, "magnetic_order": "antiferromagnetic"}, "notes_on_the_results": {"notes": ["The gap with spin–orbit coupling is HSE06's, less the 0.01 eV that the coupling takes from the gap in r²SCAN on this structure."]}, "run_times": {"this_property": ["HSE06 single point with band energies, 2 runs (8 atoms, 49 k-points, spin-polarised): 27 s (bands at 1 k-point) and 80 s (bands at 9 k-points) on 16 vCPUs (Intel Xeon).", "PBEsol+U single point (8 atoms, 25 k-points, spin-polarised): 10 s on 4 vCPUs (Intel Xeon).", "HSE06 single point (8 atoms, 49 k-points, spin-polarised): 23 s on 16 vCPUs (Intel Xeon).", "Together these used 35 vCPU-minutes."]}}